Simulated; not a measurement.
{"material": "amorphous SiO₂/largely crystalline HfO₂ with an oxide layer of 50% Ca and 50% Zr", "family": "dipole layers between amorphous silica and largely crystalline hafnia", "design": {"dopant": "Zr", "codopant": "Ca", "share": 50}, "added_cations_1e14_per_cm2": {"Ca": 3.63, "Zr": 3.63}, "method": "Learned potentials made this structure. NEP89 quenched the two films, and PET-MAD relaxed them, and then, with every mass set to 25 u, melted the middle of the stack at 5000 K, held it at 3200 K for 4.5 ps, cooled it to 1400 K in 9 ps and then to 100 K, and relaxed it. r²SCAN at 500 eV (PAW, Γ point, dipole correction) then relaxed it for up to 12 steps, towards 0.12 eV/Å. Atoms tagged 0 stayed where the potentials put them, and those tagged 2 moved as one body. The undoped stacks' and crystalline oxides' values were calculated beforehand in the DFT code, with the same PAW files. A threshold shift is the vacuum step of a blank, which is the same stack with a layer of HfO₂, less this stack's.", "check_against_measurements": "This method missed its check: for six elements, differences between mean shifts were 0.32 V off, where 0.25 was allowed and predicting no change gives 0.44. That supports a large change's direction, and not its size. The other quantities are unchecked. No measured shift was compared for Ca. No measured shift was compared for Zr.", "limits": "There is no silicon channel, gate metal or fixed charge, and the layer was put at the interface by hand. The potentials have no explicit long-range electrostatics. PET-MAD's energies favour large dipoles more than r²SCAN's do, so it probably exaggerates differences between layers. The slab's free faces can set its gap. The melt's height is fixed by an assumed volume for each oxide, which the added thickness mostly repeats.", "note": "This is one small glass. Its step scatters from glass to glass by 0.6 to 1.2 V, depending on the layer, so only the mean of many is a prediction. A state's shares are as the DFT code divides it among the atoms, and another division would give other shares.", "zero_of_the_shifts": "The blank only adds HfO₂ to HfO₂, which should shift nothing, yet its vacuum step lies 0.26 ± 0.05 V from that of the stack with no layer, for an unknown cause. So the zero of these shifts is unsure by about that much, and those from the blank were mostly more negative than the measured ones.", "threshold_shift_of_all_cells_V": {"mean": -0.482, "standard_error": 0.075, "cells": 127, "mean_from_the_stack_with_no_layer": -0.213}, "r2SCAN": {"vacuum_step_hafnia_less_silica_eV": -1.803, "slab_gap_eV": 3.807, "highest_filled_state_shares": {"Si": 0.04, "O": 0.94, "Hf": 0.0, "Ca": 0.01, "Zr": 0.0}, "lowest_empty_state_shares": {"Si": 0.0, "O": 0.4, "Hf": 0.6, "Ca": 0.0, "Zr": 0.0}, "threshold_shift_V": 0.407, "largest_force_left_eV_per_angstrom": 0.096, "dopants": {"Ca": {"effective_coordination_number": 4.15, "oxygen_bond_angstrom": 2.3, "share_of_its_oxygens_on_Si": 0.58, "share_of_its_oxygens_on_Hf": 0.47}, "Zr": {"effective_coordination_number": 4.44, "oxygen_bond_angstrom": 2.037, "share_of_its_oxygens_on_Si": 0.5, "share_of_its_oxygens_on_Hf": 0.39}}, "Si_O_Si_bridges": 40, "oxygens_on_one_Si": 16, "O_O_bonds": 0}, "structure_from_the_learned_potentials": {"cell_angstrom": [10.5, 10.5, 29.0], "elements": "Si O O Si O O O O O O O O O O Si O O O O Si O Si O Si O O O Si O O Si O Si Si O O O O O Si O O Si Si Si Si Si O O O O O O Si Si O O O Si Si Si Si O O O O O O Si Si O O O O Hf O O Hf Hf O O Hf O O O O O Hf Hf O O Hf Hf O O Hf O O O O O Hf O O O Hf Hf Hf O O Hf O O O Hf O O O O O O O O Hf O Hf Hf Hf Hf O O O O O O O O Hf Hf Hf Hf O O O O Ca Ca Zr O O O O Zr Zr Ca O O O O Ca O O Zr O", "tags": "10011111001101001000000010101101100110010001010000011001001111001111100122122122222111111222112121112121222112121222112211221121211122121222111111111111111111111111", "positions_angstrom": [[5.911, 5.187, 9.953], [6.033, 1.217, 6.412], [3.886, 8.082, 8.728], [4.776, 5.951, 12.582], [5.981, 1.56, 14.047], [10.006, 7.704, 11.185], [10.444, 0.921, 9.353], [6.455, 3.669, 9.98], [4.447, 2.524, 8.138], [1.002, 2.716, 5.375], [2.046, 2.248, 15.755], [7.698, 1.596, 10.991], [8.086, 0.843, 8.098], [1.695, 7.636, 9.962], [3.244, 1.565, 8.668], [6.092, 9.52, 7.944], [1.143, 5.883, 11.952], [9.304, 9.105, 8.146], [6.905, 5.936, 6.14], [1.547, 9.244, 5.979], [5.449, 5.414, 8.391], [9.769, 4.477, 8.608], [0.288, 3.91, 7.507], [2.596, 6.413, 6.102], [9.925, 9.303, 15.626], [10.462, 9.365, 5.7], [8.769, 9.833, 10.49], [6.982, 0.121, 7.114], [4.517, 7.508, 12.662], [4.682, 5.407, 11.006], [2.14, 1.703, 5.99], [8.265, 4.036, 11.867], [7.68, 5.51, 12.168], [4.805, 9.402, 8.915], [7.857, 9.764, 6.046], [9.016, 3.348, 9.438], [8.747, 6.176, 13.205], [8.753, 5.523, 7.917], [1.642, 5.239, 5.504], [4.515, 1.912, 14.601], [5.622, 3.816, 6.239], [9.032, 7.354, 6.083], [8.516, 5.862, 6.353], [9.907, 9.275, 11.527], [4.952, 2.414, 6.588], [0.962, 1.141, 10.629], [9.152, 8.893, 6.511], [4.192, 6.049, 6.082], [2.104, 0.169, 5.438], [2.278, 7.878, 5.397], [9.487, 4.816, 5.492], [2.484, 1.526, 10.109], [0.865, 10.073, 11.31], [5.515, 5.344, 6.755], [2.284, 7.912, 8.479], [5.121, 9.575, 10.499], [2.138, 6.531, 7.657], [2.01, 1.713, 7.626], [9.137, 10.498, 9.032], [9.604, 10.322, 14.416], [0.581, 6.592, 10.65], [7.865, 3.09, 10.581], [3.814, 0.082, 8.506], [1.738, 9.137, 7.582], [0.078, 5.492, 9.613], [0.702, 2.19, 11.792], [7.151, 6.07, 10.687], [9.248, 9.554, 12.978], [2.687, 0.904, 16.323], [0.465, 4.179, 5.917], [3.65, 2.209, 5.64], [6.33, 5.551, 13.113], [7.268, 10.047, 23.559], [2.021, 3.036, 23.576], [7.469, 8.354, 19.541], [2.021, 10.04, 23.564], [4.464, 6.533, 23.625], [2.179, 8.278, 19.461], [5.893, 3.036, 22.085], [9.708, 3.04, 23.622], [7.268, 3.043, 23.552], [0.648, 10.041, 22.092], [9.71, 6.543, 23.616], [3.408, 2.262, 13.482], [0.898, 3.072, 20.027], [6.084, 10.122, 19.935], [10.123, 6.602, 15.94], [4.857, 3.075, 18.163], [7.546, 4.8, 19.444], [2.02, 6.543, 23.575], [4.464, 3.031, 23.62], [0.65, 3.042, 22.101], [2.308, 4.778, 19.495], [8.674, 3.005, 19.819], [10.033, 4.791, 21.807], [4.822, 9.979, 18.336], [2.057, 8.288, 21.612], [0.948, 10.012, 19.944], [6.093, 1.283, 17.785], [1.894, 10.019, 16.424], [7.305, 8.29, 21.607], [10.276, 6.268, 17.946], [10.031, 8.292, 21.801], [0.776, 8.1, 17.922], [2.06, 4.793, 21.619], [8.563, 8.291, 23.189], [3.312, 1.283, 23.198], [7.523, 1.313, 19.372], [3.422, 6.514, 19.631], [7.306, 4.798, 21.603], [2.168, 1.24, 19.541], [4.463, 10.033, 23.623], [8.538, 10.006, 19.28], [9.71, 10.041, 23.615], [8.56, 1.291, 23.186], [7.303, 1.292, 21.601], [3.5, 1.166, 17.786], [6.183, 6.524, 19.911], [10.032, 1.294, 21.802], [4.777, 1.284, 21.801], [3.431, 10.04, 19.746], [3.43, 2.988, 19.598], [4.782, 4.787, 21.81], [3.312, 8.283, 23.198], [6.135, 2.984, 19.854], [4.903, 6.593, 18.171], [8.56, 4.791, 23.19], [1.203, 8.206, 15.806], [5.894, 10.037, 22.09], [3.66, 4.76, 17.789], [7.91, 3.591, 15.394], [0.873, 1.505, 18.055], [2.056, 1.296, 21.613], [4.78, 8.285, 21.807], [0.898, 6.459, 19.903], [7.27, 6.542, 23.568], [1.122, 7.883, 13.859], [0.651, 6.542, 22.098], [5.899, 6.537, 22.095], [3.315, 4.784, 23.203], [10.104, 3.039, 18.37], [8.219, 0.527, 14.823], [8.667, 6.814, 19.132], [2.328, 6.533, 15.954], [3.681, 8.321, 17.933], [6.732, 0.102, 12.059], [10.171, 10.206, 17.753], [7.246, 1.93, 15.794], [6.174, 4.719, 18.015], [8.907, 4.686, 17.899], [4.013, 0.546, 15.399], [5.156, 6.22, 16.119], [0.235, 6.085, 13.76], [1.392, 2.482, 13.729], [7.347, 5.656, 15.346], [6.195, 8.361, 17.983], [8.666, 1.688, 17.605], [4.82, 3.036, 15.861], [0.277, 0.884, 14.194], [3.209, 8.754, 11.616], [0.958, 4.624, 17.97], [0.934, 4.314, 14.28], [3.589, 5.127, 15.586], [3.858, 5.128, 13.629]]}, "structure_after_r2SCAN": {"cell_angstrom": [10.5, 10.5, 29.0], "elements": "Si O O Si O O O O O O O O O O Si O O O O Si O Si O Si O O O Si O O Si O Si Si O O O O O Si O O Si Si Si Si Si O O O O O O Si Si O O O Si Si Si Si O O O O O O Si Si O O O O Hf O O Hf Hf O O Hf O O O O O Hf Hf O O Hf Hf O O Hf O O O O O Hf O O O Hf Hf Hf O O Hf O O O Hf O O O O O O O O Hf O Hf Hf Hf Hf O O O O O O O O Hf Hf Hf Hf O O O O Ca Ca Zr O O O O Zr Zr Ca O O O O Ca O O Zr O", "tags": "10011111001101001000000010101101100110010001010000011001001111001111100122122122222111111222112121112121222112121222112211221121211122121222111111111111111111111111", "positions_angstrom": [[5.856, 5.121, 9.928], [6.033, 1.217, 6.412], [3.886, 8.082, 8.728], [4.58, 5.761, 12.488], [5.586, 1.33, 13.734], [9.947, 7.697, 11.052], [10.473, 0.878, 9.223], [6.463, 3.629, 9.944], [4.447, 2.524, 8.138], [1.002, 2.716, 5.375], [1.832, 2.33, 15.539], [7.729, 1.602, 11.037], [8.086, 0.843, 8.098], [1.696, 7.639, 9.961], [3.244, 1.565, 8.668], [6.092, 9.52, 7.944], [1.086, 5.908, 11.948], [9.304, 9.105, 8.146], [6.905, 5.936, 6.14], [1.547, 9.244, 5.979], [5.449, 5.414, 8.391], [9.769, 4.477, 8.608], [0.288, 3.91, 7.507], [2.596, 6.413, 6.102], [9.585, 9.274, 15.47], [10.462, 9.365, 5.7], [8.738, 9.859, 10.422], [6.982, 0.121, 7.114], [4.257, 7.301, 12.623], [4.568, 5.257, 10.912], [2.14, 1.703, 5.99], [8.224, 4.069, 11.841], [7.548, 5.508, 12.13], [4.805, 9.402, 8.915], [7.857, 9.764, 6.046], [9.025, 3.341, 9.435], [8.596, 6.251, 13.098], [8.753, 5.523, 7.917], [1.642, 5.239, 5.504], [4.149, 1.726, 14.304], [5.622, 3.816, 6.239], [9.032, 7.354, 6.083], [8.516, 5.862, 6.353], [9.856, 9.252, 11.44], [4.952, 2.414, 6.588], [0.923, 1.109, 10.521], [9.152, 8.893, 6.511], [4.192, 6.049, 6.082], [2.104, 0.169, 5.438], [2.278, 7.878, 5.397], [9.487, 4.816, 5.492], [2.463, 1.511, 10.104], [0.807, 10.078, 11.269], [5.515, 5.344, 6.755], [2.284, 7.912, 8.479], [5.113, 9.552, 10.501], [2.138, 6.531, 7.657], [2.01, 1.713, 7.626], [9.137, 10.497, 8.985], [9.269, 10.285, 14.262], [0.565, 6.593, 10.617], [7.87, 3.08, 10.575], [3.814, 0.082, 8.506], [1.738, 9.137, 7.582], [0.108, 5.476, 9.588], [0.485, 2.2, 11.593], [7.018, 6.07, 10.666], [9.085, 9.507, 12.831], [2.298, 0.895, 16.068], [0.465, 4.179, 5.917], [3.65, 2.209, 5.64], [6.156, 5.436, 13.032], [6.722, 9.909, 23.2], [1.475, 2.898, 23.217], [6.9, 8.213, 19.185], [1.475, 9.902, 23.205], [3.918, 6.395, 23.266], [1.705, 8.156, 19.137], [5.347, 2.898, 21.726], [9.162, 2.902, 23.263], [6.722, 2.905, 23.193], [0.102, 9.903, 21.733], [9.164, 6.405, 23.257], [3.005, 2.025, 13.208], [0.359, 2.951, 19.67], [5.528, 9.958, 19.575], [9.779, 6.589, 15.715], [4.369, 2.94, 17.844], [7.026, 4.698, 19.092], [1.474, 6.405, 23.216], [3.918, 2.893, 23.261], [0.104, 2.904, 21.742], [1.784, 4.628, 19.142], [8.151, 2.891, 19.459], [9.487, 4.653, 21.448], [4.32, 9.837, 17.94], [1.511, 8.15, 21.254], [0.431, 9.921, 19.604], [5.63, 1.113, 17.468], [1.483, 10.041, 16.223], [6.759, 8.152, 21.248], [9.775, 6.175, 17.662], [9.485, 8.154, 21.442], [0.309, 8.008, 17.668], [1.514, 4.655, 21.26], [8.017, 8.153, 22.83], [2.766, 1.145, 22.839], [7.018, 1.172, 19.046], [2.874, 6.376, 19.231], [6.76, 4.66, 21.244], [1.668, 1.138, 19.2], [3.918, 9.895, 23.264], [7.993, 9.861, 18.985], [9.164, 9.903, 23.256], [8.014, 1.153, 22.827], [6.758, 1.154, 21.242], [3.082, 1.123, 17.527], [5.638, 6.381, 19.546], [9.486, 1.156, 21.443], [4.231, 1.146, 21.442], [2.914, 9.9, 19.349], [2.924, 2.877, 19.308], [4.236, 4.649, 21.451], [2.766, 8.145, 22.839], [5.616, 2.865, 19.505], [4.345, 6.46, 17.735], [8.014, 4.653, 22.831], [0.888, 8.212, 15.63], [5.348, 9.899, 21.731], [3.133, 4.564, 17.438], [7.551, 3.359, 15.129], [0.42, 1.446, 17.685], [1.51, 1.158, 21.254], [4.234, 8.147, 21.448], [0.356, 6.311, 19.571], [6.724, 6.404, 23.21], [0.759, 8.023, 13.682], [0.105, 6.404, 21.739], [5.353, 6.399, 21.736], [2.77, 4.646, 22.844], [9.583, 2.933, 18.007], [7.78, 0.337, 14.512], [8.117, 6.695, 18.796], [1.844, 6.422, 15.446], [3.122, 8.189, 17.506], [6.727, 0.044, 12.01], [9.697, 10.103, 17.56], [6.794, 1.742, 15.513], [5.713, 4.58, 17.616], [8.403, 4.595, 17.553], [3.605, 0.407, 15.17], [4.527, 6.012, 15.808], [0.054, 6.13, 13.688], [1.044, 2.447, 13.506], [6.702, 5.334, 15.316], [5.656, 8.216, 17.596], [8.194, 1.514, 17.301], [4.541, 2.822, 15.554], [-0.143, 0.964, 14.134], [3.196, 8.743, 11.571], [0.451, 4.517, 17.607], [0.881, 4.316, 14.167], [2.897, 4.81, 15.238], [3.66, 4.812, 13.423]]}, "run_times": ["melt and quench of 2 cells with the learned potential PET-MAD, 64 runs (164 atoms): 1,963 to 5,732 s each on 4 vCPUs (AMD EPYC, Intel Xeon).", "r²SCAN relaxation, 127 runs (164 atoms): 104 to 916 s each on 16 vCPUs (AMD EPYC, Intel Xeon).", "HSE06 single point, 4 runs (164 atoms): 477 to 692 s each on 16 vCPUs (AMD EPYC, Intel Xeon)."]}